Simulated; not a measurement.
{"formula": "K2TeO4", "space_group": "Fddd", "property": "spin–orbit splittings at the band edges", "method": {"name": "r²SCAN with spin–orbit coupling", "program": "dft", "known_error": "In our tests on 11 semiconductors with no atom heavier than tellurium, r²SCAN's split-off energies were typically 5% under the measured ones (in Carrier and Wei, arXiv:cond-mat/0403409), while its gaps are usually too narrow, and its spin splittings have had only one test against measurement (Sakano et al., arXiv:1205.3005)."}, "notes": ["The bands, and so the gap, were made self-consistent with spin–orbit coupling, with no atom moved.", "The crystal has an inversion, which with time reversal keeps every level twofold, so no band's spins are split.", "Coordinates of k are in the reciprocal axes of the conventional cell.", "The remaining notes are on the crystal's structure and ground state.", "The gap in r²SCAN is typically 20 to 30% too narrow, by our tests."], "caution": "The crystal's structure or ground state is in some doubt; see the notes after the results.", "values": {"r²SCAN_gap_without_the_coupling_eV": 3.48, "r²SCAN_gap_with_the_coupling_eV": 3.49, "valence_top_at": "near k = (0, 0.5, 0)", "conduction_bottom_at": "Γ", "valence_spin_splitting_meV": 0, "valence_spin_splitting_coefficient_α_eV_Å": 0, "conduction_spin_splitting_meV": 0, "conduction_spin_splitting_coefficient_α_eV_Å": 0}, "structure": {"origin_choice": 2, "cell": {"a": 6.933, "b": 11.313, "c": 14.29}, "sites": [["K", "16f", 0.125, 0.4452, 0.125], ["Te", "8a", 0.125, 0.125, 0.125], ["O", "32h", 0.0259, 0.2775, 0.4454]], "relaxed_in": "r²SCAN", "starting_structure": "a calculated one from the Alexandria database"}, "ground_state": {"method": "r²SCAN", "program": "dft", "energy_above_hull_meV_per_atom": 35, "magnetic_order": "none"}, "notes_on_the_results": {"notes": ["Without the coupling, neither edge is a threefold level that lies clear of the other bands, so no split-off energy is given.", "The remaining notes are on the crystal's structure and ground state.", "The crystal lies 35 meV per atom above another structure of this formula, one from our own calculations in space group C2/c."]}, "run_times": {"this_property": ["r²SCAN+SOC single point with band energies (14 atoms, 32 k-points, with a search for the band edges over many further k-points): 12 s on 16 vCPUs (AMD EPYC)."]}}